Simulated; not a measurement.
{"formula": "Al2CO", "space_group": "Pna2_1", "property": "refractive index and optical absorption", "method": {"name": "r²SCAN by independent particles, moved to HSE06's gap, without excitons, local fields, phonons or spin–orbit coupling", "program": "dft", "known_error": "In our tests on 54 crystals with direct gaps over 1.2 eV, it missed the refractive index measured below the gap by 3% on average, while Abbe numbers were about a quarter too high, and absorption near the edge was often only half the measured."}, "notes": ["The onsets share the error of HSE06's gap. In our tests on 150 semiconductors to which it gave 1 to 4 eV, HSE06 missed the measured gap by 0.3 eV on average, and was up to about 1 eV too narrow in ionic ones.", "The remaining notes are on the crystal's structure and ground state.", "The gap in r²SCAN is typically 20 to 30% too narrow, by our tests."], "values": {"refractive_index_at_long_wavelengths": 2.17, "electronic_permittivity": 4.71, "refractive_index_at_589_nm": 2.24, "refractive_index_at_589_nm_by_polarisation": {"along a": 2.22, "along b": 2.22, "along c": 2.27}, "birefringence_at_long_wavelengths": 0.047, "birefringence_at_589_nm": 0.054, "abbe_number": 25, "onset_of_direct_absorption_at_1_per_μm_eV": 4.5, "onset_above_band_gap_eV": 0.57, "onset_of_direct_absorption_at_10_per_μm_eV": 4.81, "direct_absorption_at_589_nm_per_μm": 0, "efficiency_of_an_ideal_solar_cell_0.5_μm_thick_by_direct_absorption_percent": 0.0}, "measured": ["Measured on Al2OC (hexagonal, P63mc): refractive index 2.16 (at 589 nm, along c).", "Measured on Al2OC (hexagonal, P63mc): refractive index 2.11 (at 589 nm, in the basal plane)."], "structure": {"cell": {"a": 5.603, "b": 6.259, "c": 5.073}, "sites": [["Al", "4a", 0.0771, 0.1336, 0], ["Al", "4a", 0.0805, 0.618, 0.0049], ["C", "4a", 0.1015, 0.6236, 0.3842], ["O", "4a", 0.0795, 0.1239, 0.3819]], "relaxed_in": "r²SCAN", "starting_structure": "a calculated one from the Alexandria database"}, "ground_state": {"method": "r²SCAN", "program": "dft", "energy_above_hull_meV_per_atom": 82, "magnetic_order": "none"}, "notes_on_the_results": {"notes": ["Every transition is moved up by 0.61 eV, which makes the least direct gap 4.42 eV, as in HSE06. The band gap in HSE06 is 3.93 eV, and without phonons nothing is absorbed between the two.", "The transition across r²SCAN's least direct gap, at Γ, is allowed: its Kane energy 2|p|²/m is 3.07 eV, as a mean over polarisations (8.1 along a, 0.00 along b and 1.1 along c). That is summed over the 2 transitions within about 0.03 eV of the lowest. Another strong transition lies only 0.15 eV higher, and isn't counted.", "Some polarisation reaches 1 per μm at 4.44 eV, and at 4.57 eV all of them do, a spread of 0.13 eV. By axis, it is first reached at 4.44 eV along a, 4.57 eV along b and 4.56 eV along c.", "Up to 11 eV, the mean ε₂, smoothed, has peaks of 6.6 at 6.1 eV and 8.3 at 7.2 eV."]}, "run_times": {"this_property": ["HSE06 single point with band energies (16 atoms, 36 k-points, bands at 7 k-points): 19 s on 16 vCPUs (AMD EPYC).", "r²SCAN single point with independent-particle optics, 2 runs (16 atoms, 96 k-points): 13 s (1 k-point for the optics, 26 empty bands) and 1.8 min (42 empty bands) on 4 vCPUs (AMD EPYC).", "Together these used 13 vCPU-minutes."]}}